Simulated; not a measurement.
{"material": "rutile TiO₂ with 1 Sr for Ti and 2 F for O in 8 formula units, in the lowest arrangement found, stress-free", "wanted": "its permittivity, soft modes and gap, as a capacitor's dielectric", "series": ["rutile TiO₂ with 1 Sr for Ti in 8 formula units, made neutral, in the lowest arrangement found, stress-free: what makes it neutral changes", "rutile TiO₂ with 1 M for Ti and 2 F for O in 8 formula units, in the lowest arrangement found, stress-free: M changes", "rutile TiO₂ with n times 1 Sr for Ti and 2 F for O, in the lowest arrangement found, stress-free: the share changes"], "method": "Plane-wave PAW DFT in VASP 6.6.1 (a patched build, r10 and r13), at 0 K and without spin, in a neutral periodic cell, Ti₇SrO₁₄F₂. It has a cutoff of 600 eV, mostly the GW potentials, a correction for Pulay stress, and 16 k-points, moved a quarter of a step off Γ. The learned potential PET-MAD relaxed all 29 distinct arrangements of the added and missing atoms. It then searched for distortions from 203 shaken starts, and PBEsol relaxed its lowest minimum. The arrangements had two searches, of which the second and longer favoured symmetric ones, and replaced the first only if PBEsol put it 3 meV per formula unit lower. Each functional relaxed the atoms and the lattice itself, and went on downhill wherever a vibration at Γ was unstable, alone or with a strain, whose stiffness was taken from the learned potential. So only distortions with this cell's period were tried. Force constants are by central differences: along all 69 directions in PBEsol, and along the soft and polar ones (12 in r²SCAN+rVV10 and 12 in the LDA) in the others, with PBEsol's between the rest. Optical permittivities and Born charges are by perturbation theory, which VASP doesn't have for meta-GGAs. So each permittivity that is labelled r²SCAN+rVV10 has that functional's structure and forces, but PBEsol's optical part and Born charges on that structure. For fields of 1 MV/cm, the atoms are relaxed at fixed strain under the field's forces on their zero-field Born charges, with the symmetry that the field leaves. Gaps are on a finer mesh through Γ. A hybrid's is for the r²SCAN+rVV10 structure, as PBEsol's gap there plus the hybrid's change from it on a coarse mesh. The dielectric-dependent hybrid is PBE0 with its share of exact exchange set to 1 over PBEsol's mean optical permittivity there.", "definitions": "Permittivities are relative and at fixed strain, for one domain with classical ions at 0 K, and have no part from moving walls, hopping defects or carriers. a, b and c are the conventional axes of the ideal rutile structure, as this cell deforms them. Where it shears them, values along a, b and c are along the three perpendicular directions that lie nearest to them. A mean is a third of the trace. A numerical range is for every force constant being 0.1 eV/Å² stiffer or softer, and a permittivity is given as over a value where a direction that carries a dipole is too flat to resolve. The permittivity between two fields is the change in electric displacement over the change in field, each applied to the relaxed cell. An axis's soft mode is the lowest transverse vibration that gives at least a tenth of the ions' permittivity along it, or else the one that gives most. Where several give about a tenth, a slight change in the forces can change which that is. A negative frequency is an imaginary one. A polar distortion is one that allows a polarisation which the ions on their ideal sites wouldn't, and may be only a dopant's off-centring. Shifts are from the nearest ideal sites, less the anions' mean shift. Their polarisation has no part from the electrons, and includes that of the atoms that move around a dopant or vacancy, which isn't ferroelectricity. Space groups hold within 0.012 Å, and coordinations are Hoppe's effective ones. A cell's framework is the bonds of the cations on Ti's sites, up to 1.3 times each one's mean length. The cell counts as its phase while it keeps most of the ideal framework's bonds, gains few others, and keeps roughly its shape, so it may be tilted, distorted, or rebuilt around a dopant.", "known_errors": ["Against measurements, where the first method is judged by marks that were set beforehand. In these checks alone, a cell with any polar distortion counts as having a 1/ε of 0, since none of the measured crystals is ferroelectric.", "1/ε of rutile, anatase, SnO₂ and GeO₂ at room temperature, in r²SCAN+rVV10, PBEsol and the LDA: 7 values are off by a mean 27%, 31% and 21%, or with signs −23%, −31% and −19% (mark 20%). That misses.", "1/ε of rutile, titanates and BaZrO₃ under 50 K, in r²SCAN+rVV10, PBEsol and the LDA: 6 values are off by a mean 32%, 49% and 31%, or with signs −27%, −49% and −2.7% (mark 20%). That misses.", "1/ε between undoped oxides or their axes, in r²SCAN+rVV10, PBEsol and the LDA: 20 changes are off by 23%, 24% and 26% of their mean size (mark 50%); the sign is right in 20, 20 and 20 of 20 (mark 80%). That passes. Scored again afterwards, with each polar cell's own permittivity: 20 changes are off by 24%, 26% and 26% of their mean size; the sign is right in 20, 19 and 20 of 20.", "1/ε with doping or alloying, in rutile, perovskites and MgO, where Al in rutile has only a sign, in r²SCAN+rVV10, PBEsol and the LDA: 7 changes are off by 132%, 122% and 136% of their mean size (mark 50%); the sign is right in 8, 5 and 7 of 10 (mark 80%). That misses. Scored again afterwards, with each polar cell's own permittivity: 7 changes are off by 62%, 72% and 63% of their mean size; the sign is right in 8, 6 and 7 of 10.", "SrTiO₃'s permittivity between ±1 MV/cm at room temperature, from a fit that is probably extrapolated, and which of two directions in rutile a field lowers more, in r²SCAN+rVV10, PBEsol and the LDA: 1 value is off by 39%, 54% and 17%, or with signs 39%, 54% and 17% (mark 30%); the sign is right in 1, 1 and 1 of 1 (mark 100%). That misses.", "Undoped oxides' soft modes at room temperature, in r²SCAN+rVV10, PBEsol and the LDA: 11 values are off by a mean 17%, 27% and 15%, or with signs −14%, −27% and −9% (mark 15%). That misses.", "Undoped oxides' lattice constants at room temperature, in r²SCAN+rVV10, PBEsol and the LDA: 12 values are off by a mean 0.2%, 0.3% and 1.2%, or with signs −0.2%, −0.3% and −1.2% (mark 0.5%). That passes.", "Undoped oxides' optical permittivity, which for the first method is PBEsol's on its structure, in r²SCAN+rVV10, PBEsol and the LDA: 7 values are off by a mean 15%, 16% and 15%, or with signs 15%, 16% and 15% (mark 10%). That misses.", "Undoped oxides' gaps, mostly optical ones, in HSE06, the dielectric-dependent hybrid, r²SCAN+rVV10, PBEsol and the LDA: 18 values are off by a mean 8%, 6%, 29%, 42% and 40%, or with signs −2.6%, 3.0%, −29%, −42% and −40% (mark 10%); 11 changes are off by 38%, 20%, 38%, 48% and 43% of their mean size (mark 50%); the sign is right in 10, 11, 10, 9 and 10 of 11 (mark 80%). That passes.", "Undoped rutile TiO₂ is much too soft here. Its permittivity in r²SCAN+rVV10 is about 270 along a and 440 along c, against a measured 90 and 167 at room temperature, and 115 and 251 at 4 K (Samara and Peercy). So it probably turns polar too readily with strain or dopants. In PBEsol even the stress-free crystal distorts, by its vibration at (½, ½, ¼), which the real one doesn't.", "A ferroelectric cell's permittivity is that of one frozen domain. So a dopant or strain that makes it more polar can lower it here, and yet raise it at room temperature, by bringing the Curie point nearer. No such permittivity has a check against measurements.", "A finer k-mesh moved a soft mode's force constant by up to 0.1 eV/Å² in rutile, anatase and SrTiO₃, which is about 3% of a permittivity of 100, and 30% of one of 1,000. Equivalent axes can differ by as much. Four cases were repeated whole on finer meshes, which moved their gaps by under 1%.", "In the first 63 repeats in Quantum ESPRESSO, with other potentials, PBEsol's 1/ε differed by a median 3%. Soft crystals differed more: KTaO₃'s permittivity was about 330 here and 2,500 there, and BaO's 109 and 75.", "A doped cell is one arrangement, and not an average over them. So the arrangement, and the cell's shape, can decide the sign of a change, and of a trend with the share.", "The learned potential slightly favours polar forms. Of the first 135 cells that were searched again from another seed, two ended lower, by 1 and 4 meV per formula unit. "], "doubts": ["Some of these results are doubtful; see the notes after them."], "static_permittivity_along_a_b_c": {"r²SCAN+rVV10": [35.4, 35.4, 30.6], "PBEsol": [37.0, 37.0, 32.5], "LDA": [33.8, 33.8, 28.8]}, "mean_static_permittivity": {"r²SCAN+rVV10": 33.8, "PBEsol": 35.5, "LDA": 32.1}, "principal_static_permittivities": {"r²SCAN+rVV10": [13.1, 30.6, 57.7], "PBEsol": [13.2, 32.5, 60.9], "LDA": [12.6, 28.8, 55.0]}, "optical_permittivity_along_a_b_c": {"PBEsol on the r²SCAN+rVV10 structure": [5.38, 5.38, 5.71], "PBEsol": [5.32, 5.32, 5.63], "LDA": [5.4, 5.4, 5.75]}, "along b (the most polarisable axis in PBEsol)": {"static_permittivity's_numerical_range": {"r²SCAN+rVV10": [34.4, 37.2], "PBEsol": [35.8, 39.7], "LDA": [31.7, "no upper bound"]}, "permittivity_between_fields_of_±1_MV_per_cm": {"r²SCAN+rVV10": 35.3, "PBEsol": 37.0, "LDA": 33.4}, "polarisation_gained_in_each_field_uC_per_cm2": {"r²SCAN+rVV10": [3.06, 3.02], "PBEsol": [3.21, 3.16], "LDA": [2.9, 2.84]}, "energy_stored_in_each_field_J_per_cm3": {"r²SCAN+rVV10": [1.53, 1.5], "PBEsol": [1.6, 1.58], "LDA": [1.44, 1.41]}}, "soft_mode_along_a_b_c_per_cm": {"r²SCAN+rVV10": [220, 220, 231], "PBEsol": [209, 209, 107], "LDA": [32, 32, 239]}, "its_share_of_the_ions'_permittivity": {"r²SCAN+rVV10": [0.49, 0.49, 0.35], "PBEsol": [0.48, 0.48, 0.12], "LDA": [0.11, 0.11, 0.29]}, "the_cell's_lowest_and_highest_optical_vibration_per_cm": {"PBEsol": [42, 837]}, "gap_eV": {"r²SCAN+rVV10": 2.98, "PBEsol": 2.63, "LDA": 2.61, "HSE06": 4.2, "dielectric-dependent hybrid": 4.3}, "dielectric-dependent_hybrid's_share_of_exact_exchange": 0.182, "space_group": {"r²SCAN+rVV10": "Imm2, whose arrangement is itself polar", "PBEsol": "Imm2, whose arrangement is itself polar", "LDA": "Imm2, whose arrangement is itself polar"}, "a_b_c_A": {"r²SCAN+rVV10": [4.928, 4.928, 2.997], "PBEsol": [4.975, 4.975, 2.974], "LDA": [4.898, 4.898, 2.96]}, "angles_deg": {"r²SCAN+rVV10": [90.0, 90.0, 80.4], "PBEsol": [90.0, 90.0, 79.4], "LDA": [90.0, 90.0, 80.3]}, "volume_per_formula_unit_A3": {"r²SCAN+rVV10": 35.89, "PBEsol": 36.17, "LDA": 35.0}, "mean_polar_shift_of_Ti_along_a_b_c_A": {"r²SCAN+rVV10": [-0.011, -0.011, 0.0], "PBEsol": [-0.017, -0.017, 0.0], "LDA": [-0.014, -0.014, 0.0]}, "polarisation_of_the_ions'_shifts_by_formal_charges_uC_per_cm2": {"r²SCAN+rVV10": 4.9, "PBEsol": 4.7, "LDA": 4.4}, "what_explains_them_in_r²SCAN+rVV10": {"by_element": {"Ti": {"mean_bond_A": 1.917, "shortest_bond_A": 1.811, "coordination": 5.2, "largest_shift_A": 0.55, "mean_PBEsol_born_charge_along_a_b_c_e": [5.35, 5.35, 6.0]}, "Sr": {"mean_bond_A": 2.404, "shortest_bond_A": 2.338, "coordination": 5.6, "largest_shift_A": 0.44, "mean_PBEsol_born_charge_along_a_b_c_e": [2.62, 2.62, 2.77]}, "O": {"largest_shift_A": 0.49, "mean_PBEsol_born_charge_along_a_b_c_e": [-2.69, -2.69, -2.88]}, "F": {"largest_shift_A": 0.33, "mean_PBEsol_born_charge_along_a_b_c_e": [-1.23, -1.23, -2.17]}}, "framework's_bonds": {"ideal": 48, "lost": 3, "new": 0}, "valence_edge": {"over_the_mean_potential_at_the_oxygen_cores_eV": 122.39, "elements'_shares": {"O": 0.97}}, "conduction_edge": {"over_the_mean_potential_at_the_oxygen_cores_eV": 125.38, "elements'_shares": {"Ti": 0.9, "O": 0.09}}}, "changes": {"from": "rutile TiO₂, stress-free", "1000 over the mean static permittivity": {"r²SCAN+rVV10": 26.5, "PBEsol": 26.0, "LDA": 27.0, "methods_agree_on_the_sign": "yes"}, "the permittivity between fields of ±1 MV/cm along the most polarisable axis": {"r²SCAN+rVV10": -268.7, "PBEsol": -378.0, "LDA": -238.6, "methods_agree_on_the_sign": "yes"}, "the gap, in eV": {"r²SCAN+rVV10": 0.77, "PBEsol": 0.76, "LDA": 0.77, "HSE06": 0.8, "dielectric-dependent hybrid": 1.3, "methods_agree_on_the_sign": "yes"}}, "r²SCAN+rVV10_structure": {"cell_A": [[5.323, 5.323, 0.0], [4.499, -4.499, 0.0], [-4.911, -0.412, -5.994]], "fractional_positions": {"Ti": "0.4147 0.8850 0.7701; 0.1215 0.6268 0.2536; 0.8679 0.3732 0.7464; 0.1867 0.2603 0.5207; 0.6447 0.1150 0.2299; 0.6660 0.7397 0.4793; 0.5714 0.5000 0.0000", "Sr": "0.0572 0.0000 0.0000", "O": "0.3914 0.1902 0.7627; 0.3914 0.5724 0.7627; 0.4260 0.7424 0.4849; 0.1288 0.3673 0.3133; 0.1288 0.9460 0.3133; 0.1390 0.5000 0.0000; 0.8154 0.0540 0.6867; 0.8154 0.6327 0.6867; 0.9411 0.2576 0.5151; 0.6288 0.4276 0.2373; 0.3677 0.0000 0.0000; 0.6941 0.0000 0.0000; 0.6288 0.8098 0.2373; 0.8120 0.5000 0.0000", "F": "0.1017 0.7712 0.5423; 0.5594 0.2288 0.4577"}}, "notes_on_the_results": {"doubts": ["In the LDA a vibration that carries a dipole is so soft that the static permittivity along b (the most polarisable axis in PBEsol) is uncertain by more than 20%."]}, "run_times": ["a search with the learned potential PET-MAD, 3 runs (24 atoms): 107 to 199 s each on 16 vCPUs (AMD EPYC, Intel Xeon).", "a search with the learned potential PET-MAD, 3 runs (24 atoms): 183 to 237 s each on 32 vCPUs (AMD EPYC, Intel Xeon).", "PBEsol relaxation in VASP, 13 runs (24 atoms): 69 to 389 s each on 16 vCPUs (AMD EPYC, Intel Xeon).", "PBEsol forces on displaced atoms in VASP, 5 runs (24 atoms): 712 to 1,643 s each on 16 vCPUs (AMD EPYC, Intel Xeon).", "r²SCAN+rVV10 relaxation in VASP, 6 runs (24 atoms): 283 to 1,178 s each on 16 vCPUs (AMD EPYC, Intel Xeon).", "PBEsol permittivity and Born charges by perturbation theory in VASP, 3 runs (24 atoms): 763 to 1,325 s each on 16 vCPUs (AMD EPYC, Intel Xeon).", "r²SCAN+rVV10 forces on displaced atoms in VASP, 7 runs (24 atoms): 479 to 1,546 s each on 16 vCPUs (AMD EPYC).", "LDA relaxation in VASP, 6 runs (24 atoms): 95 to 428 s each on 16 vCPUs (AMD EPYC, Intel Xeon).", "LDA forces on displaced atoms in VASP, 5 runs (24 atoms): 78 to 1,069 s each on 16 vCPUs (AMD EPYC, Intel Xeon).", "r²SCAN+rVV10 relaxation under constant forces in VASP, 2 runs (24 atoms): 1,179 to 1,517 s each on 16 vCPUs (AMD EPYC).", "r²SCAN+rVV10 levels on a fine mesh in VASP (24 atoms): 598 s on 16 vCPUs (AMD EPYC).", "PBEsol relaxation under constant forces in VASP, 2 runs (24 atoms): 294 to 353 s each on 16 vCPUs (AMD EPYC, Intel Xeon).", "PBEsol levels on a fine mesh in VASP, 5 runs (24 atoms): 351 to 432 s each on 16 vCPUs (AMD EPYC).", "LDA permittivity and Born charges by perturbation theory in VASP (24 atoms): 1,089 s on 16 vCPUs (Intel Xeon).", "LDA relaxation under constant forces in VASP, 2 runs (24 atoms): 377 to 613 s each on 16 vCPUs (AMD EPYC).", "LDA levels on a fine mesh in VASP (24 atoms): 328 s on 16 vCPUs (AMD EPYC).", "HSE06 single point in VASP, 4 runs (24 atoms): 465 to 953 s each on 32 vCPUs (AMD EPYC, Intel Xeon).", "dielectric-dependent hybrid single point in VASP (24 atoms): 511 s on 32 vCPUs (Intel Xeon)."]}